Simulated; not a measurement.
{"formula": "KCaNb2O6F", "space_group": "Imma", "property": "spin–orbit splittings at the band edges", "method": {"name": "r²SCAN with spin–orbit coupling", "program": "dft", "known_error": "In our tests on 11 semiconductors with no atom heavier than tellurium, r²SCAN's split-off energies were typically 5% under the measured ones (in Carrier and Wei, arXiv:cond-mat/0403409), while its gaps are usually too narrow, and its spin splittings have had only one test against measurement (Sakano et al., arXiv:1205.3005)."}, "notes": ["The bands, and so the gap, were made self-consistent with spin–orbit coupling, with no atom moved.", "The crystal has an inversion, which with time reversal keeps every level twofold, so no band's spins are split.", "Coordinates of k are in the reciprocal axes of the conventional cell.", "The remaining notes are on the crystal's structure and ground state.", "In a wide-gap oxide of Ti, V, Nb, Ta, Mo or W, the gap in r²SCAN is typically 0 to 15% below the measured edge of absorption, by our tests."], "values": {"r²SCAN_gap_without_the_coupling_eV": 3.42, "r²SCAN_gap_with_the_coupling_eV": 3.41, "valence_top_at": "near k = (0, 0.75, 0)", "conduction_bottom_at": "Γ", "valence_spin_splitting_meV": 0, "valence_spin_splitting_coefficient_α_eV_Å": 0, "conduction_spin_splitting_meV": 0, "conduction_spin_splitting_coefficient_α_eV_Å": 0}, "structure": {"cell": {"a": 7.372, "b": 7.522, "c": 10.606}, "sites": [["K", "4c", 0.25, 0.25, 0.25], ["Ca", "4a", 0, 0, 0], ["Nb", "4b", 0, 0, 0.5], ["Nb", "4d", 0.25, 0.25, 0.75], ["O", "4e", 0, 0.25, 0.4412], ["O", "4e", 0, 0.25, 0.8173], ["O", "16j", 0.195, 0.0634, 0.6225], ["F", "4e", 0, 0.25, 0.0979]], "relaxed_in": "r²SCAN", "starting_structure": "a calculated one from the Materials Project"}, "ground_state": {"method": "r²SCAN", "program": "dft", "energy_above_hull_meV_per_atom": 13, "magnetic_order": "none"}, "notes_on_the_results": {"notes": ["Without the coupling, neither edge is a threefold level that lies clear of the other bands, so no split-off energy is given."]}, "run_times": {"this_property": ["r²SCAN+SOC single point with band energies (22 atoms, 3×3×3 k-mesh, with a search for the band edges over many further k-points): 14 s on 16 vCPUs (Intel Xeon)."]}}